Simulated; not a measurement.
{"formula": "Nb6WSn", "space_group": "Pm-3", "property": "Bader charges", "method": {"name": "r²SCAN, with Bader's analysis of the density", "program": "our DFT code", "known_error": "In our tests on over 100 crystals, our DFT code's and VASP's mean charges of an element differed by 0.01 e in the median, and by about 0.3 e at most, in perchlorates, where our DFT code's match a calculation with all the electrons."}, "notes": ["A Bader charge is not an oxidation state: in a salt it's usually smaller, and in an alloy it also counts how the atoms share the space.", "Our own script averages the atoms' charges, and gives any maximum of the density on a bond between two like atoms of a non-metal or metalloid to those atoms.", "Electrons between the atoms, as in an electride, count as an atom's unless the density has a maximum there.", "The values leave out spin–orbit coupling."], "structure": {"cell": {"a": 5.254}, "sites": [["Nb", "6f", 0.2397, 0, 0.5], ["W", "1a", 0, 0, 0], ["Sn", "1b", 0.5, 0.5, 0.5]], "relaxed_in": "r²SCAN", "starting_structure": "a calculated one from the Alexandria database"}, "values": {"mean_charges_e": {"Nb": 0.38, "W": -1.2, "Sn": -1.06}, "mean_basin_volumes_Å3": {"Nb": 16.7, "W": 22.2, "Sn": 22.6}}, "ground_state": {"method": "r²SCAN", "program": "our DFT code", "energy_above_hull_meV_per_atom": 10, "magnetic_order": "none"}, "run_times": {"this_property": ["Our DFT code, r²SCAN single point with Bader charges (8 atoms, 686 k-points): 38 s on 4 vCPUs (AMD EPYC)."]}}